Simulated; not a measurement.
{"formula": "Na4Mn3USe8", "space_group": "R-3m", "property": "band gap", "method": {"name": "HSE06, without phonons or spin–orbit coupling", "program": "dft", "known_error": "In our tests HSE06 left no gap in two magnets that are measured to have one of about 1 eV or more."}, "notes": ["The calculation keeps the crystal's symmetry, so it could miss a gap that needs orbitals or charges to order, or atoms to pair.", "The remaining notes are on the crystal's structure and ground state.", "A partly filled 5f shell has several states in r²SCAN, and a calculation can end in one that is up to 0.1 eV per atom above the lowest, with another gap and another ranking of the magnetic orders.", "The ground state's moments on uranium are the spins alone, without the orbital moments that spin–orbit coupling brings. The real moments on uranium, and their order, may be quite different, or they may vanish.", "r²SCAN puts the filled 5f levels of uranium too high and the empty ones too low, which can close a gap.", "Without a U, r²SCAN can turn an insulating sulfide or selenide with moments into a metal, as r²SCAN did GaV₄S₈ in our tests, though most such metals had no gap in HSE06 either.", "r²SCAN can give a metal moments that are too large, or that the real one lacks, and can choose the wrong order."], "caution": "Some of these results are doubtful; see the notes after them.", "values": {"band_gap_eV": 0.0}, "structure": {"cell": {"a": 7.836, "c": 20.789}, "sites": [["Na", "3a", 0, 0, 0], ["Na", "9e", 0.5, 0, 0], ["Mn", "9d", 0.5, 0, 0.5], ["U", "3b", 0, 0, 0.5], ["Se", "6c", 0, 0, 0.2325], ["Se", "18h", 0.1654, 0.8346, 0.092]], "relaxed_in": "r²SCAN", "starting_structure": "a calculated one from the Alexandria database"}, "ground_state": {"method": "r²SCAN", "program": "dft", "energy_above_hull_meV_per_atom": 19, "band_gap_eV": 0.0, "band_gap_with_spin_orbit_eV": 0.0, "magnetic_order": "antiferromagnetic", "kind_of_order_is_decided_in_this_method": false}, "notes_on_the_results": {"notes": ["The moments change markedly in HSE06: one on U is 1.42 μB and has turned over, against 1.08 μB in r²SCAN.", "The remaining notes are on the crystal's structure and ground state.", "The magnetic order is undecided, since the lowest states are too close to rank with confidence."]}, "run_times": {"this_property": ["HSE06 single point with band energies, 2 runs (32 atoms, 16 k-points, bands at 3 k-points, spin-polarised): 14 min each on 32 vCPUs (Intel Xeon).", "PBEsol+U single point, 3 runs (32 atoms, 4 k-points, spin-polarised): 24 to 85 s each on 4 vCPUs (Intel Xeon), summing to 3.1 min.", "PBEsol+U single point (32 atoms, 4 k-points, spin-polarised): 62 s on 16 vCPUs (Intel Xeon).", "PBEsol+U search for the lowest filling of the orbitals (32 atoms, 4 k-points, spin-polarised, light settings): 2.2 min on 16 vCPUs (Intel Xeon).", "Together these used 16 vCPU-hours."]}}